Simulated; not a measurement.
{"formula": "Cm2SeF4", "space_group": "R-3m", "property": "effective masses", "method": {"name": "r²SCAN without spin–orbit coupling or phonons, as the bare bands' conductivity masses, averaged over each edge's carriers at 300 K", "program": "The DFT code and BoltzTraP2 26.3.1", "known_error": "We have no test on magnets or on bands as narrow as its electrons', whose masses depend strongly on the functional, and whose real carriers often hop as small polarons."}, "notes": ["A carrier's mass is the harmonic mean over directions.", "The distance to the next band is the least at one k-point, among the states within 0.1 eV of the edge.", "Spin–orbit coupling splits a degenerate valence top, and can make the holes' density-of-states mass lighter.", "The moments are held in their order, which a real crystal may have lost at 300 K. Another order, even of nearly the same energy, can halve or double a heavy mass.", "Values are capped at 50 mₑ. A heavier mass is only rough, and the interpolation's noise can make it far too light.", "In reality an actinide's 5f bands are much changed by spin–orbit coupling and by correlation, which are left out, so the figures for any edge that is made of them are only a rough guide.", "The remaining notes are on the crystal's structure and ground state.", "Nearly all the compounds of Cm from which the hull is built are copies of like elements' compounds, so a missing competing phase is likelier than usual.", "The gap of a halide in r²SCAN is typically 25 to 35% too narrow, by our tests.", "With spin–orbit coupling a gap in r²SCAN is usually too narrow, so it needn't be nearer the real one than the gap without.", "r²SCAN can choose the wrong magnetic order, or give one to a crystal that really has none."], "caution": "Some of these results are doubtful; see the notes after them.", "structure": {"cell": {"a": 4.089, "c": 22.729}, "sites": [["Cm", "6c", 0, 0, 0.2434], ["Se", "3a", 0, 0, 0], ["F", "6c", 0, 0, 0.1397], ["F", "6c", 0, 0, 0.4317]], "relaxed_in": "r²SCAN", "starting_structure": "a calculated one, made by putting other elements into a structure from the Materials Project or the Crystallography Open Database, with its cell estimated from like compounds, by learned potentials and a fit to DFT's volumes"}, "values": {"electron_mass_mₑ": 31, "electron_masses_by_direction_mₑ": {"in the ab plane": 21, "along c": "over 50"}, "electron_density_of_states_mass_mₑ": 27, "effective_density_of_conduction_states_at_300_K_per_cm3": 3.6e+21, "distance_to_the_next_conduction_band_of_its_spin_eV": 0.0, "hole_mass_mₑ": 1.3, "hole_masses_by_direction_mₑ": {"in the ab plane": 0.9, "along c": "over 50"}, "hole_density_of_states_mass_mₑ": 4.0, "effective_density_of_valence_states_at_300_K_per_cm3": 2e+20, "distance_to_the_next_valence_band_of_its_spin_eV": 0.0}, "ground_state": {"method": "r²SCAN", "program": "dft", "energy_above_hull_meV_per_atom": 0, "magnetic_order": "antiferromagnetic"}, "notes_on_the_results": {"notes": ["Electrons: 21.2 mₑ in the ab plane and 490 along c, with a harmonic mean of 31.2. Their density-of-states mass, with all bands and valleys, is 27.4 mₑ. At the edge's own wavevector, the next band of its spin lies 0.02 eV higher. Among the states within 0.1 eV of the edge, that vertical distance falls to zero.", "Holes: 0.90 mₑ in the ab plane and 240 along c, with a harmonic mean of 1.34. Their density-of-states mass, with all bands and valleys, is 3.95 mₑ. Two bands of one spin meet at the edge, to within 5 meV.", "HSE06 puts a band edge in another valley, so the masses may differ from these.", "The magnetic cell is twice as large as the crystal's primitive cell. That folds the bands, so the next band can be the same one, brought from another wavevector."]}, "run_times": {"this_property": ["r²SCAN single point with band energies, 6 runs (14 atoms, 196 k-points, spin-polarised): from 19 s (bands at 30 k-points) to 91 s (bands at 320 k-points) on 16 vCPUs (Intel Xeon), summing to 5.5 min.", "r²SCAN single point with band energies (14 atoms, 196 k-points, bands at 1 k-point, spin-polarised): 90 s on 4 vCPUs (Intel Xeon).", "BoltzTraP2, band interpolation and Boltzmann transport (14 atoms, 36 bands, 261 irreducible k-points): 27 s on 4 vCPUs (AMD EPYC).", "Together these used 95 vCPU-minutes."]}}